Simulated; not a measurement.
{"formula": "Sc5Ni2", "space_group": "C2/c", "property": "orbital make-up of the electronic states", "method": {"name": "r²SCAN, with Löwdin's projections of the states", "program": "our DFT code", "known_error": "In our tests on 61 crystals, our DFT code and VASP agreed within 0.05 eV on a centre and 1 point on a share nine times in ten, but another choice of orbitals often changes a share by 10 to 60% of itself, and typically moves a centre by 0.1 eV, or by 0.3 for an early metal's d and 0.7 for a metal's p."}, "notes": ["Our DFT code projects the states on free atoms' orbitals, made orthogonal by Löwdin's method, and our own script averages over energy, so counts and shares are approximate.", "A shell's centre is the mean energy of the middle 80% of its filled states, over all its element's atoms, and its marks are the means around their 10% and 90% points. Its count includes its share of the bonds, so a formally empty shell has one too.", "Energies are from the Fermi level, and states are counted down to −12 eV, or −17 for Sc 3d. A shell may have gaps between its marks, so its centre is a mean and needn't be a level. Weight in a distant band can pull a mark far out, and the centre too.", "Densities of states are of both spins, and are converged to about 5%, except beside narrow peaks and in dips. Those at the Fermi level are averaged over about 0.1 eV, so beside a steep edge they take in its tail.", "The rest of the states lies in shells that aren't named, such as most elements' outer s, or in no orbital, as between the atoms. Most metals' empty p shells aren't projected on, so their neighbours' counts and shares take in part of that weight.", "The d shell of Sc is wide enough to take in part of the neighbours' states, so its weight in the filled states and at the Fermi level can be too high."], "structure": {"cell": {"a": 15.143, "b": 5.945, "c": 6.283, "beta": 95.96}, "sites": [["Sc", "4e", 0, 0.0632, 0.25], ["Sc", "8f", 0.0948, 0.3815, 0.9221], ["Sc", "8f", 0.2193, 0.0612, 0.3103], ["Ni", "8f", 0.1105, 0.2128, 0.5613]], "relaxed_in": "r²SCAN", "starting_structure": "a calculated one from the Alexandria database"}, "values": {"filled_shells": {"Sc 3d": {"electrons_per_atom": 1.9, "centre_eV": -1.38, "lower_mark_eV": -2.9, "upper_mark_eV": -0.2}, "Ni 3d": {"electrons_per_atom": 8.8, "centre_eV": -2.34, "lower_mark_eV": -2.7, "upper_mark_eV": -1.8}}, "states_at_the_fermi_level_per_eV_per_atom": 1.21, "mean_states_per_eV_per_atom_in_ranges_from_the_fermi_level": {"−1.5 to 0 eV": 0.75, "−0.3 to 0 eV": 1.22, "0 to 0.3 eV": 1.18, "0 to 1.5 eV": 1.21}, "shares_at_the_fermi_level_percent": {"Sc 3d": 71, "Ni 3d": 8, "the rest": 21}, "states_at_the_fermi_level_per_eV_per_atom_of_its_element": {"Sc 3d": 1.2, "Ni 3d": 0.33}}, "ground_state": {"method": "r²SCAN", "program": "our DFT code", "energy_above_hull_meV_per_atom": 10, "magnetic_order": "none"}, "notes_on_the_results": {"notes": ["Within 1.5 eV of the Fermi level the density of states, per eV and atom and averaged over about 0.1 eV, is highest (2.12) at +1.30 eV. Within 1.5 eV of the Fermi level it is lowest (0.39) at −1.05 eV."]}, "run_times": {"this_property": ["Our DFT code, r²SCAN single point with density of states (14 atoms, 294 k-points, 1,584-point k-mesh for the density of states): 80 s on 16 vCPUs (AMD EPYC)."]}}